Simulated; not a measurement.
{"formula": "KSr4(BO3)3", "space_group": "Ama2", "property": "phonon spectrum", "method": {"name": "harmonic phonons by finite displacements in r²SCAN", "program": "The DFT code for the forces and phonopy 4.13 for the interpolation, with our own scripts for the force constants and sums", "known_error": "In our tests of r²SCAN on insulators without moments, the highest optical frequency at Γ, without any longitudinal shift, was typically 1.3% from the measured one (91 crystals) and the entropy at 298 K 1.2% (62), with nine in ten within about 6 and 4%, but one soft polar mode was 30% too low."}, "notes": ["The force constants are from frozen waves at 6 distinct wavevectors, on a superlattice that is at least 13 Å across.", "The LO–TO splitting is from Born charges and ε∞ found by perturbation theory with r²SCAN.", "The optical frequencies at Γ are without the shift of the longitudinal modes.", "The sums over the modes are given whether or not the crystal survives to each temperature, and leave out anharmonicity and thermal expansion.", "An instability between the calculated wavevectors could be missed, as could a weak one to a uniform strain.", "The Debye temperature is that of a Debye spectrum with the same mean frequency, and can lie far from the usual one, which rests on the sound waves.", "The dispersion's lines are in the reciprocal axes of the conventional cell, and run from Γ up to the wave that doubles the primitive cell. A point with * is interpolated, which is least sure for the lowest branches, and can make a real mode imaginary. At ζ = 0 the longitudinal modes have their shift for that direction. Only the lowest and the highest modes are listed, and … stands for the rest.", "Wavevectors q are in the reciprocal axes of the conventional cell. After ≡ comes the shortest equivalent one.", "The remaining notes are on the crystal's structure and ground state.", "The gap in r²SCAN is typically 20 to 30% too narrow, by our tests."], "structure": {"cell": {"a": 11.033, "b": 11.971, "c": 6.89}, "sites": [["K", "4b", 0.25, 0.0832, 0.0024], ["Sr", "4a", 0, 0, 0.4566], ["Sr", "4b", 0.25, 0.3544, 0.2362], ["Sr", "8c", 0.0298, 0.2851, 0.6031], ["B", "4a", 0, 0, 0.8867], ["B", "4b", 0.25, 0.1246, 0.43], ["B", "4b", 0.25, 0.3296, 0.8153], ["O", "4a", 0, 0, 0.0858], ["O", "4b", 0.25, 0.0454, 0.5723], ["O", "4b", 0.25, 0.3541, 0.6206], ["O", "8c", 0.0257, 0.4022, 0.2865], ["O", "8c", 0.1419, 0.1659, 0.3501], ["O", "8c", 0.1419, 0.3132, 0.916]], "relaxed_in": "r²SCAN", "starting_structure": "a measured one from the Crystallography Open Database"}, "values": {"has_imaginary_modes": false, "highest_frequency_cm-1": 1341, "optical_frequencies_at_gamma_cm-1": [68, 69, 78, 81, 81, 89, 94, 99, 108, 110, 120, 124, 128, 133, 135, 140, 140, 141, 144, 148, 149, 152, 152, 156, 160, 160, 161, 162, 174, 176, 179, 184, 191, 196, 197, 197, 200, 203, 222, 224, 224, 224, 231, 233, 238, 241, 242, 245, 246, 258, 267, 268, 272, 277, 279, 283, 288, 294, 299, 300, 301, 319, 339, 567, 569, 590, 590, 596, 600, 607, 609, 611, 619, 620, 625, 740, 740, 761, 762, 768, 774, 895, 896, 905, 909, 916, 918, 1144, 1153, 1193, 1218, 1226, 1247, 1254, 1257, 1259, 1262, 1276, 1286], "highest_longitudinal_frequency_at_gamma_cm-1": 1341, "frequencies_at_zone_boundary_cm-1": {"q = (1/2, 0, 0)": [42, 42, 46, 46, 78, 78, 84, 84, 90, 90, 108, 108, 113, 113, 126, 126, 129, 129, 133, 133, 144, 144, 149, 149, 155, 155, 157, 157, 167, 167, 168, 168, 182, 182, 188, 188, 195, 195, 203, 203, 212, 212, 223, 223, 225, 225, 238, 238, 247, 247, 251, 251, 260, 260, 276, 276, 279, 279, 285, 285, 301, 301, 311, 311, 350, 350, 568, 568, 590, 590, 598, 598, 608, 608, 616, 616, 622, 622, 740, 740, 762, 762, 773, 773, 895, 895, 907, 907, 917, 917, 1158, 1158, 1222, 1222, 1252, 1252, 1257, 1257, 1260, 1260, 1282, 1282], "q = (0, 1/2, 1/2)": [60, 62, 72, 80, 85, 88, 90, 90, 102, 103, 107, 110, 117, 119, 122, 123, 125, 130, 132, 135, 137, 141, 143, 144, 151, 157, 158, 164, 166, 169, 170, 176, 179, 181, 186, 192, 196, 201, 204, 209, 218, 221, 224, 226, 230, 237, 240, 242, 243, 246, 246, 253, 256, 257, 263, 274, 279, 286, 286, 300, 303, 314, 320, 324, 327, 329, 568, 573, 589, 594, 596, 598, 600, 604, 607, 610, 614, 615, 739, 748, 759, 763, 768, 772, 896, 897, 907, 908, 918, 920, 1148, 1150, 1194, 1204, 1222, 1236, 1251, 1272, 1276, 1288, 1306, 1328], "q = (0, 0, 1) ≡ (0, 1, 0)": [60, 65, 69, 82, 84, 91, 97, 98, 107, 107, 110, 110, 117, 122, 123, 127, 127, 132, 134, 138, 141, 142, 146, 149, 149, 154, 154, 157, 158, 158, 167, 168, 174, 174, 184, 195, 195, 198, 211, 215, 216, 218, 225, 231, 235, 236, 240, 240, 244, 245, 245, 254, 263, 266, 268, 270, 275, 287, 288, 297, 303, 308, 312, 314, 318, 337, 568, 573, 585, 589, 592, 605, 605, 609, 611, 612, 612, 614, 749, 750, 758, 760, 768, 773, 897, 897, 904, 907, 918, 920, 1147, 1148, 1190, 1199, 1240, 1247, 1256, 1265, 1268, 1273, 1298, 1313], "q = (1/2, 1/2, 1/2)": [60, 66, 73, 79, 84, 85, 95, 99, 102, 102, 106, 108, 116, 117, 122, 124, 126, 132, 135, 135, 139, 139, 145, 148, 149, 154, 156, 156, 161, 168, 178, 178, 183, 184, 186, 192, 193, 198, 203, 211, 215, 216, 229, 231, 231, 232, 238, 241, 243, 246, 249, 252, 252, 259, 268, 270, 279, 286, 292, 298, 305, 312, 321, 321, 327, 331, 570, 571, 589, 593, 596, 598, 601, 604, 606, 609, 614, 617, 739, 748, 759, 763, 770, 771, 896, 897, 907, 907, 919, 919, 1152, 1154, 1194, 1201, 1223, 1233, 1251, 1270, 1277, 1292, 1303, 1327], "q = (1/2, 0, 1) ≡ (1/2, 1, 0)": [62, 62, 80, 80, 90, 90, 100, 100, 104, 104, 111, 111, 116, 116, 128, 128, 133, 133, 136, 136, 142, 142, 147, 147, 148, 148, 153, 153, 159, 159, 166, 166, 178, 178, 182, 182, 203, 203, 209, 209, 224, 224, 229, 229, 237, 237, 240, 240, 246, 246, 246, 246, 259, 259, 269, 269, 282, 282, 292, 292, 306, 306, 311, 311, 333, 333, 570, 570, 587, 587, 598, 598, 608, 608, 611, 611, 613, 613, 749, 749, 758, 758, 771, 771, 897, 897, 905, 905, 919, 919, 1151, 1151, 1194, 1194, 1246, 1246, 1258, 1258, 1270, 1270, 1307, 1307]}, "dispersion_cm-1": {"(ζ, 0, 0)": {"ζ = 0": [0, 0, 0, 69, 69, 78, 81, 89, 90, 94, 99, 108, 114, 120, 124, 128, 133, "…", 1257, 1259, 1259, 1262, 1276, 1286], "ζ = 1/4*": [22, 23, 47, 60, 63, 78, 81, 85, 86, 101, 105, 109, 116, 118, 122, "…", 1258, 1258, 1260, 1260, 1278, 1285], "ζ = 1/2": [42, 42, 46, 46, 78, 78, 84, 84, 90, 90, 108, 108, 113, 113, 126, 126, 129, 129, 133, 133, 144, 144, 149, 149, 155, 155, 157, 157, 167, 167, "…", 1222, 1222, 1252, 1252, 1257, 1257, 1260, 1260, 1282, 1282]}, "(0, ζ, 0)": {"ζ = 0": [0, 0, 0, 68, 70, 78, 81, 81, 89, 94, 99, 108, 110, 120, 124, 128, 133, "…", 1259, 1261, 1262, 1286, 1312], "ζ = 1/2*": [40, 46, 68, 72, 74, 80, 89, 92, 101, 102, 104, 108, 113, 117, 118, "…", 1261, 1268, 1269, 1293, 1313], "ζ = 1": [60, 65, 69, 82, 84, 91, 97, 98, 107, 107, 110, 110, 117, 122, 123, "…", 1265, 1268, 1273, 1298, 1313]}, "(0, 0, ζ)": {"ζ = 0": [0, 0, 0, 68, 69, 78, 81, 81, 89, 94, 99, 108, 110, 120, 124, 128, 133, "…", 1258, 1262, 1276, 1284, 1341], "ζ = 1/2*": [59, 62, 72, 78, 84, 86, 96, 99, 100, 104, 107, 112, 115, 119, 121, "…", 1258, 1283, 1286, 1309, 1326], "ζ = 1": [60, 65, 69, 82, 84, 91, 97, 98, 107, 107, 110, 110, 117, 122, 123, "…", 1265, 1268, 1273, 1298, 1313]}}, "density_of_states": {"bin_width_cm-1": 100, "percent_of_modes": [8, 29, 22, 6, 0, 6, 6, 6, 2, 4, 0, 3, 7, 1]}, "mean_frequency_cm-1": 435, "mean_frequency_by_element_cm-1": {"K": 120, "Sr": 149, "B": 887, "O": 447}, "debye_temperature_of_the_mean_frequency_K": 835, "widest_gap_cm-1": 224, "branch_groups": [{"branches": 66, "range_cm-1": [0, 360], "kinetic_energy_percent": {"O": 49, "Sr": 36}}, {"branches": 2, "range_cm-1": [567, 574], "kinetic_energy_percent": {"O": 91}}, {"branches": 10, "range_cm-1": [585, 626], "kinetic_energy_percent": {"O": 93}}, {"branches": 2, "range_cm-1": [739, 751], "kinetic_energy_percent": {"B": 80, "O": 20}}, {"branches": 4, "range_cm-1": [758, 774], "kinetic_energy_percent": {"B": 80, "O": 20}}, {"branches": 2, "range_cm-1": [895, 897], "kinetic_energy_percent": {"O": 99}}, {"branches": 2, "range_cm-1": [904, 909], "kinetic_energy_percent": {"O": 100}}, {"branches": 2, "range_cm-1": [916, 920], "kinetic_energy_percent": {"O": 100}}, {"branches": 2, "range_cm-1": [1144, 1163], "kinetic_energy_percent": {"B": 76, "O": 24}}, {"branches": 10, "range_cm-1": [1190, 1341], "kinetic_energy_percent": {"B": 74, "O": 26}}], "zero_point_energy_meV_per_atom": 81.0, "vibrational_free_energy_meV_per_atom": {"50 K": 81, "100 K": 79, "200 K": 68, "298 K": 50, "600 K": -39, "1000 K": -209}, "vibrational_entropy_J_per_K_mol_atoms": {"50 K": 1.6, "100 K": 6.0, "200 K": 14.4, "298 K": 20.9, "600 K": 34.8, "1000 K": 46.5}, "isochoric_heat_capacity_J_per_K_mol_atoms": {"50 K": 3.7, "100 K": 9.3, "200 K": 14.8, "298 K": 17.6, "600 K": 21.9, "1000 K": 23.7}, "isochoric_specific_heat_at_298_K_J_per_g_K": 0.53, "mean_on_site_force_constant_N_per_m": {"K": 39, "Sr": 136, "B": 600, "O": 282}, "rms_displacement_along_one_axis_at_298_K_Å": {"K": 0.136, "Sr": 0.082, "B": 0.081, "O": 0.101}, "rms_displacement_along_one_axis_at_0_K_Å": {"K": 0.064, "Sr": 0.039, "B": 0.054, "O": 0.062}, "rms_displacement_by_axis_at_298_K_Å": {"K": {"a": 0.122, "b": 0.133, "c": 0.152}, "Sr": {"a": 0.089, "b": 0.082, "c": 0.073}, "B": {"a": 0.078, "b": 0.084, "c": 0.081}, "O": {"a": 0.104, "b": 0.105, "c": 0.093}}}, "ground_state": {"method": "r²SCAN", "program": "dft", "energy_above_hull_meV_per_atom": 0, "magnetic_order": "none"}, "notes_on_the_results": {"notes": ["The zone's boundary is listed only where a wave doubles the cell. The softest mode there has 61% of its kinetic energy on Sr, 23% on O and 12% on K. K moves furthest."]}, "run_times": {"this_property": ["r²SCAN single point (34 atoms, 24 k-points): 33 s on 4 vCPUs (AMD EPYC).", "r²SCAN single point, 250 runs: from 7 s (34 atoms, 24 k-points) to 36 s (68 atoms, 12 k-points) on 16 vCPUs, summing to 75 min.", "r²SCAN DFPT permittivity and Born charges with their ground state (34 atoms, 24 k-points, further k-points of its own for the field's response): 22 s on 16 vCPUs (AMD EPYC).", "phonopy, phonon spectrum and thermal properties from given force constants (34 atoms): 10 s on 4 vCPUs (AMD EPYC).", "phonopy, phonon density of states from given force constants (34 atoms): 4 s on 4 vCPUs (AMD EPYC).", "phonopy, phonon dispersion from given force constants (34 atoms): 2 s on 4 vCPUs (AMD EPYC).", "Together these used 20 vCPU-hours."]}}